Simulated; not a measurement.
{"material": "amorphous Ta₆₄Al₁₉Hf₁₇ oxide", "nominal_atomic_percent": {"Al": 5.89, "Hf": 5.27, "O": 68.99, "Ta": 19.84}, "how_its_cells_were_made": "The learned potential PET-MAD-S 1.6 cooled 6 melts of about 101 atoms (starting temperature 3900 to 4400 K) at 85 to 96 K/ps, with its pressure corrected to DFT's, to 45% of their starting temperature, and then to 300 K in a few ps. VASP, in r²SCAN+rVV10 without spin, then relaxed each glass's atoms and volume at 0 K. Springs kept the hot anions from pairing. So fast a quench leaves more disorder than a real glass has, and the composition may really crystallise or unmix.", "cell": "Number 3 of 6. One cell's values scatter about the glass's.", "atoms_in_the_cell": {"Al": 6, "Hf": 6, "O": 71, "Ta": 20}, "structure": {"method": "A learned potential's quench, last relaxed in r²SCAN+rVV10 by our DFT code.", "cubic_cell_side_angstrom": 11.036, "positions_angstrom": {"Al": [[9.5, 6.65, 3.26], [7.07, 8.2, 3.38], [6.53, 7.59, 6.62], [4.23, 7.54, 2.17], [10.16, 4.22, 4.42], [3.24, 3.41, 7.0]], "Hf": [[10.77, 4.97, 0.76], [4.72, 9.29, 4.78], [3.25, 0.44, 6.66], [2.78, 8.83, 8.33], [6.33, 2.81, 6.62], [8.1, 3.46, 10.07]], "O": [[7.82, 2.7, 8.1], [6.17, 2.75, 4.55], [1.99, 0.71, 2.52], [4.91, 7.35, 5.64], [10.79, 6.26, 7.38], [10.36, 5.22, 2.78], [0.73, 6.72, 0.88], [3.67, 9.5, 6.5], [8.67, 3.58, 3.69], [5.71, 1.41, 2.46], [10.8, 1.87, 2.05], [3.61, 0.07, 4.38], [4.13, 2.18, 5.93], [5.53, 1.27, 7.89], [6.34, 4.14, 2.15], [6.26, 9.15, 7.53], [1.91, 9.93, 10.19], [10.81, 10.58, 4.01], [1.85, 4.32, 7.48], [9.16, 10.38, 6.02], [10.62, 8.77, 7.19], [10.49, 1.0, 7.39], [1.72, 7.54, 9.5], [9.59, 10.63, 1.02], [3.09, 8.11, 0.98], [5.45, 8.61, 2.94], [10.01, 3.29, 10.82], [8.11, 9.61, 3.19], [4.36, 8.2, 9.45], [8.58, 10.11, 8.57], [9.68, 5.95, 5.07], [3.05, 8.81, 3.65], [8.61, 5.24, 0.57], [6.35, 4.93, 10.43], [3.34, 2.85, 3.25], [10.39, 8.36, 10.01], [3.75, 10.74, 8.67], [5.81, 6.59, 7.99], [6.26, 2.37, 10.3], [8.27, 7.19, 7.12], [9.59, 7.83, 1.81], [0.89, 9.35, 2.03], [8.18, 2.24, 1.12], [0.43, 5.18, 9.86], [1.51, 10.52, 7.71], [3.32, 5.53, 9.38], [2.53, 1.9, 7.93], [4.84, 3.79, 7.92], [8.83, 1.36, 9.78], [2.35, 7.17, 7.04], [7.6, 1.16, 6.3], [8.2, 0.99, 3.67], [5.84, 11.03, 4.94], [5.52, 6.87, 1.08], [0.49, 1.16, 10.39], [10.13, 8.08, 4.19], [1.37, 6.34, 4.8], [3.69, 4.68, 5.73], [3.8, 6.28, 3.35], [6.93, 8.66, 5.11], [1.14, 9.03, 5.37], [1.53, 0.5, 5.41], [7.13, 4.67, 6.43], [9.81, 3.77, 6.18], [6.07, 10.52, 10.27], [1.35, 3.88, 1.35], [7.6, 7.89, 9.77], [0.66, 3.33, 4.2], [3.42, 1.47, 10.49], [8.77, 4.93, 8.83], [7.66, 6.62, 2.93]], "Ta": [[9.98, 9.49, 2.48], [0.1, 7.35, 5.71], [5.07, 5.3, 9.04], [8.73, 0.91, 7.91], [8.88, 5.15, 6.98], [7.42, 2.58, 2.83], [3.3, 6.32, 5.14], [6.89, 5.63, 1.27], [7.71, 10.74, 4.86], [1.79, 10.31, 3.67], [4.63, 1.71, 3.91], [9.94, 1.42, 0.47], [1.41, 5.8, 8.48], [2.03, 0.68, 9.47], [1.45, 2.65, 2.7], [5.16, 1.07, 9.7], [1.42, 8.29, 0.29], [9.21, 8.34, 8.67], [6.06, 8.88, 9.32], [0.06, 10.49, 6.21]]}}, "density": {"method": "The volume that VASP's r²SCAN+rVV10 gave after the learned potential's quench.", "known_error": "It was 4% from the measured density (root mean square) in 45 oxide glasses and dense films.", "g_per_cm3": 7.4}, "thermal_conductivity": {"method": "Calculated by the harmonic theory of Allen and Feldman, in r²SCAN+rVV10 without spin, by our plane-wave PAW DFT code. That relaxed the cell's atoms again at its volume, to 0.003 eV/Å, and found its force constants by perturbation theory, at 500 eV and Γ. They were interpolated to 4×4×4 wavevectors, with the long-ranged forces of the Born charges. A mode's diffusivity sums its couplings to the others by the heat flux, and we gave that sum's delta function a Gaussian's standard deviation of 1.2 meV, which is four spacings of the lower half of the modes. The modes have Bose–Einstein statistics, and the structure is frozen at every temperature. Anharmonicity, the long free paths of sound waves, any electrons' heat and a film's interfaces are left out.", "known_error": "It usually reads low, and it failed its check on films. For about 55 bulk oxide glasses at room temperature, it gave a median 0.8 of the measured value, and 0.65 to 1.1 for eight in ten. About a quarter of those were measured as diffusivities, which we multiplied by our own heat capacities. For 19 oxide and nitride films the median was 0.8 too, but that range was 0.5 to 1.6, and it predicted the changes between one laboratory's films no better than assuming none. In–Zn and In–Ga–Zn oxides read 0.45 to 0.75, and no oxide of Hf or Zr could be checked. Other temperatures are nearly unchecked, and the cold values can be much lower still, as Si₃N₄'s was at 100 K.", "cautions": ["Some of these results are doubtful; see the notes after them."], "at_300_k_w_per_m_k": 0.702, "along_x_y_and_z_at_300_k_w_per_m_k": [0.762, 0.707, 0.638], "by_temperature_w_per_m_k": {"100 K": 0.345, "150 K": 0.475, "200 K": 0.573, "250 K": 0.647, "300 K": 0.702, "400 K": 0.775, "500 K": 0.818, "600 K": 0.844}, "notes_on_the_results": {"cautions": ["In this cell, some interpolated modes away from Γ are imaginary, and are left out."]}}, "dielectric_response": {"method": "Perturbation theory in r²SCAN+rVV10 by our DFT code, on a shifted 2×2×2 mesh, with the ions' part from the harmonic modes at Γ. One soft mode can dominate that part in a cell.", "known_error": "These weren't themselves checked against measurements. In 356 oxide cells both constants were a median 2% above those of a method in VASP, whose static constant erred by about 25% against measured oxides. That one was 1.6 to 1.8 times too high for five of nine films with much La or Zr, and only 0.4 to 0.6 of the four highest measured constants, those of Nb₂O₅, SrTa₂O₆, LaLuO₃ and a bismuth borate.", "electronic_dielectric_constant": 3.99, "static_dielectric_constant": 119.0, "mean_born_charges_e": {"Al": 3.28, "Hf": 5.07, "O": -2.29, "Ta": 5.64}}, "run_times": ["r²SCAN+rVV10 relaxation, perturbation theory with a field and Allen–Feldman sums in our DFT code (103 atoms): 659 s on 16 vCPUs (AMD EPYC)."]}